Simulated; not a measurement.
{"formula": "Rb2Zr3OF12", "space_group": "R-3m", "property": "effective masses", "method": {"name": "r²SCAN without spin–orbit coupling or phonons, as the bare bands' conductivity masses, averaged over each edge's carriers at 300 K", "program": "The DFT code and BoltzTraP2 26.3.1"}, "notes": ["A carrier's mass is the harmonic mean over directions.", "The distance to the next band is the least at one k-point, among the states within 0.1 eV of the edge.", "A density-of-states mass gives the effective density of states at 300 K, and can lie under the conductivity mass where a band isn't parabolic.", "Values are capped at 50 mₑ. A heavier mass is only rough, and the interpolation's noise can make it far too light.", "Coordinates of k are in the reciprocal axes of the conventional cell.", "The remaining notes are on the crystal's structure and ground state.", "The gap of a halide in r²SCAN is typically 25 to 35% too narrow, by our tests."], "caution": "Some of these results are doubtful; see the notes after them.", "values": {"electron_mass_mₑ": "over 50", "electron_masses_by_direction_mₑ": {"in the ab plane": 37, "along c": "over 50"}, "electron_density_of_states_mass_mₑ": 27, "effective_density_of_conduction_states_at_300_K_per_cm3": 3.6e+21, "conduction_bottom_at": "zone-boundary point k = (0, 0, 1.5)", "distance_to_the_next_conduction_band_eV": 0.0, "hole_mass_mₑ": 34, "hole_masses_by_direction_mₑ": {"in the ab plane": 26, "along c": "over 50"}, "hole_density_of_states_mass_mₑ": 18, "effective_density_of_valence_states_at_300_K_per_cm3": 1.9e+21, "valence_top_at": "zone-boundary point k = (0, 0, 1.5)", "distance_to_the_next_valence_band_eV": 0.0}, "structure": {"cell": {"a": 7.741, "c": 29.829}, "sites": [["Rb", "3a", 0, 0, 0], ["Rb", "3b", 0, 0, 0.5], ["Rb", "6c", 0, 0, 0.1371], ["Zr", "18h", 0.151, 0.849, 0.273], ["O", "6c", 0, 0, 0.2876], ["F", "18f", 0.3513, 0, 0], ["F", "18h", 0.1119, 0.8881, 0.5944], ["F", "18h", 0.1439, 0.8561, 0.2065], ["F", "18h", 0.1636, 0.8364, 0.9257]], "relaxed_in": "r²SCAN", "starting_structure": "a measured one from the Crystallography Open Database"}, "ground_state": {"method": "r²SCAN", "program": "dft", "energy_above_hull_meV_per_atom": 0, "magnetic_order": "none"}, "notes_on_the_results": {"notes": ["Electrons, whose edge lies at the zone-boundary point k = (0, 0, 1.5): 37.1 mₑ in the ab plane and 2500 along c, with a harmonic mean of 55. Their density-of-states mass, with all bands and valleys, is 27.3 mₑ. Two bands meet at the edge, to within 5 meV.", "Holes, whose edge lies at the zone-boundary point k = (0, 0, 1.5): 25.5 mₑ in the ab plane and 110 along c, with a harmonic mean of 34.4. Their density-of-states mass, with all bands and valleys, is 18.0 mₑ. At the edge's own wavevector, the next band lies 0.28 eV lower. Among the states within 0.1 eV of the edge, that vertical distance falls to zero."], "on_the_method": {"known_error": "We have no test on bands as narrow as its electrons' and holes', whose masses depend strongly on the functional, and whose real carriers often hop as small polarons."}}, "run_times": {"this_property": ["r²SCAN single point with band energies, 5 runs (36 atoms, 25 k-points): from 7 s (bands at 13 k-points) to 84 s (bands at 320 k-points) on 16 vCPUs (AMD EPYC), summing to 3.5 min.", "r²SCAN single point with band energies (36 atoms, 25 k-points, bands at 2 k-points): 12 s on 4 vCPUs (AMD EPYC).", "BoltzTraP2, band interpolation and Boltzmann transport (36 atoms, 11 bands, 100 irreducible k-points): 6 s on 4 vCPUs (AMD EPYC).", "Together these used 57 vCPU-minutes."]}}